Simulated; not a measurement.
{"formula": "Sr2Pt4AuSn3", "space_group": "P-4m2", "property": "orbital make-up of the electronic states", "method": {"name": "r²SCAN, with Löwdin's projections of the states", "program": "our DFT code", "known_error": "In our tests on 61 crystals, our DFT code and VASP agreed within 0.05 eV on a centre and 1 point on a share nine times in ten, but another choice of orbitals often changes a share by 10 to 60% of itself, and typically moves a centre by 0.1 eV, or by 0.3 for an early metal's d and 0.7 for a metal's p."}, "notes": ["Our DFT code projects the states on free atoms' orbitals, made orthogonal by Löwdin's method, and our own script averages over energy, so counts and shares are approximate.", "A shell's centre is the mean energy of the middle 80% of its filled states, over all its element's atoms, and its marks are the means around their 10% and 90% points. Its count includes its share of the bonds, so a formally empty shell has one too.", "Energies are from the Fermi level, and states are counted down to −12 eV, or −17 for Sn 5s and Sn 5p. A shell may have gaps between its marks, so its centre is a mean and needn't be a level. Weight in a distant band can pull a mark far out, and the centre too.", "Densities of states are of both spins, and are converged to about 5%, except beside narrow peaks and in dips. Those at the Fermi level are averaged over about 0.1 eV, so beside a steep edge they take in its tail.", "The rest of the states lies in shells that aren't named, such as most elements' outer s, or in no orbital, as between the atoms. Most metals' empty p shells aren't projected on, so their neighbours' counts and shares take in part of that weight.", "The empty d shell of Sr is projected on for the shares, and not for the counts.", "The d shell of Sr is wide enough to take in part of the neighbours' states, so its weight at the Fermi level can be too high.", "These states are calculated without spin–orbit coupling, which would split Au 5d, Pt 5d and Sn 5p."], "values": {"filled_shells": {"Pt 5d": {"electrons_per_atom": 9.2, "centre_eV": -3.23, "lower_mark_eV": -4.9, "upper_mark_eV": -1.6}, "Au 5d": {"electrons_per_atom": 9.7, "centre_eV": -4.3, "lower_mark_eV": -5.4, "upper_mark_eV": -1.9}, "Sn 5s": {"electrons_per_atom": 1.5, "centre_eV": -7.83, "lower_mark_eV": -9.4, "upper_mark_eV": -2.0}, "Sn 5p": {"electrons_per_atom": 2.9, "centre_eV": -3.4, "lower_mark_eV": -5.7, "upper_mark_eV": -0.5}}, "states_at_the_fermi_level_per_eV_per_atom": 0.45, "mean_states_per_eV_per_atom_in_ranges_from_the_fermi_level": {"−1.5 to 0 eV": 0.48, "−0.3 to 0 eV": 0.47, "0 to 0.3 eV": 0.47, "0 to 1.5 eV": 0.41}, "shares_at_the_fermi_level_percent": {"Sn 5p": 35, "Pt 5d": 28, "Sr 4d": 16, "Sn 5s": 4, "Au 5d": 3, "the rest": 14}, "states_at_the_fermi_level_per_eV_per_atom_of_its_element": {"Sr 4d": 0.36, "Pt 5d": 0.31, "Au 5d": 0.12, "Sn 5s": 0.06, "Sn 5p": 0.53}}, "structure": {"cell": {"a": 4.578, "c": 10.87}, "sites": [["Sr", "2g", 0, 0.5, 0.2547], ["Pt", "1a", 0, 0, 0], ["Pt", "1b", 0.5, 0.5, 0], ["Pt", "2g", 0, 0.5, 0.6359], ["Au", "1c", 0.5, 0.5, 0.5], ["Sn", "1d", 0, 0, 0.5], ["Sn", "2g", 0, 0.5, 0.8751]], "relaxed_in": "r²SCAN", "starting_structure": "a calculated one from the Alexandria database"}, "ground_state": {"method": "r²SCAN", "program": "our DFT code", "energy_above_hull_meV_per_atom": 46, "magnetic_order": "none"}, "notes_on_the_results": {"notes": ["Within 1.5 eV of the Fermi level the density of states, per eV and atom and averaged over about 0.1 eV, is highest (0.73) at −1.45 eV. Within 1.5 eV of the Fermi level it is lowest (0.32) at −1.10 eV."]}, "run_times": {"this_property": ["Our DFT code, r²SCAN single point with density of states, 2 runs (10 atoms, 256 k-points, 1,176-point k-mesh for the density of states): 42 to 47 s each on 16 vCPUs (AMD EPYC).", "Of these, the runs added for the analysis of the shells (methods run: r²SCAN) used 11 vCPU-minutes.", "Of these, the runs added for the analysis of the Fermi level (methods run: r²SCAN) used 13 vCPU-minutes.", "A calculation may also rest on runs that weren't added for it."]}}